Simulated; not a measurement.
{"formula": "RbLi3Zn4F12", "space_group": "Im-3", "property": "refractive index and optical absorption", "method": {"name": "r²SCAN by independent particles, moved to HSE06's gap, without excitons, local fields, phonons or spin–orbit coupling", "program": "dft", "known_error": "In our tests on 54 crystals with direct gaps over 1.2 eV, it missed the refractive index measured below the gap by 3% on average, while Abbe numbers were about a quarter too high, and absorption near the edge was often only half the measured."}, "notes": ["The onsets rest on HSE06's gap, which is too narrow in such halides, and leave out excitons, which lower a real edge and so take back part of that error. In our tests on five, that gap lay from 1.5 eV under the measured edge of absorption to 0.3 above it.", "The remaining notes are on the crystal's structure and ground state.", "The gap of a halide in r²SCAN is typically 25 to 35% too narrow, by our tests."], "values": {"refractive_index_at_long_wavelengths": 1.48, "electronic_permittivity": 2.2, "refractive_index_at_589_nm": 1.49, "abbe_number": 94, "onset_of_direct_absorption_at_1_per_μm_eV": 8.2, "onset_above_band_gap_eV": 1.48, "onset_of_direct_absorption_at_10_per_μm_eV": 8.44, "direct_absorption_at_589_nm_per_μm": 0, "efficiency_of_an_ideal_solar_cell_0.5_μm_thick_by_direct_absorption_percent": 0.0}, "structure": {"cell": {"a": 7.642}, "sites": [["Rb", "2a", 0, 0, 0], ["Li", "6b", 0, 0.5, 0.5], ["Zn", "8c", 0.25, 0.25, 0.25], ["F", "24g", 0, 0.1822, 0.3152]], "relaxed_in": "r²SCAN", "starting_structure": "a calculated one from the Alexandria database"}, "ground_state": {"method": "r²SCAN", "program": "dft", "energy_above_hull_meV_per_atom": 44, "magnetic_order": "none"}, "notes_on_the_results": {"notes": ["Every transition is moved up by 1.76 eV, which makes the least direct gap 6.78 eV, as in HSE06. The band gap in HSE06 is 6.73 eV, and without phonons nothing is absorbed between the two.", "The transition across r²SCAN's least direct gap, at Γ, is forbidden or nearly so: its Kane energy 2|p|²/m is under 0.01 eV. The first transition at that point whose mean Kane energy is 1 eV or more lies 1.45 eV higher.", "Direct absorption that is under 1 per μm, but can still matter in a thick piece, begins at the least direct gap of 6.78 eV.", "Up to 14 eV, the mean ε₂, smoothed by 0.1 eV, has peaks of 1.3 at 10.2 eV and 1.5 at 12.3 eV."]}, "run_times": {"this_property": ["HSE06 single point with band energies (20 atoms, 3×3×3 k-mesh, bands at 2 k-points): 18 s on 16 vCPUs (Intel Xeon).", "r²SCAN single point with independent-particle optics (20 atoms, 5×5×5 k-mesh, 128 bands, k·p interpolation between the k-points): 92 s on 4 vCPUs (Intel Xeon).", "r²SCAN single point with independent-particle optics (20 atoms, 5×5×5 k-mesh, 1 k-point for the optics, 35 empty bands): 24 s on 4 vCPUs (Intel Xeon).", "Together these used 13 vCPU-minutes."]}}